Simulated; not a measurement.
{"formula": "AgPSe4", "space_group": "C2/c", "property": "orbital make-up of the electronic states", "method": {"name": "r²SCAN+rVV10, with Löwdin's projections of the states", "program": "our DFT code", "known_error": "In our tests on 61 crystals, our DFT code and VASP agreed within 0.05 eV on a centre and 1 point on a share nine times in ten, but another choice of orbitals often changes a share by 10 to 60% of itself, and typically moves a centre by 0.1 eV, or by 0.3 for an early metal's d and 0.7 for a metal's p."}, "notes": ["Our DFT code projects the states on free atoms' orbitals, made orthogonal by Löwdin's method, and our own script averages over energy, so counts and shares are approximate.", "A shell's centre is the mean energy of the middle 80% of its filled states, over all its element's atoms, and its marks are the means around their 10% and 90% points. Its count includes its share of the bonds, so a formally empty shell has one too.", "Energies are from the valence-band top, and states are counted down to −12 eV, or −17 for P 3p and Se 4p. A shell may have gaps between its marks, so its centre is a mean and needn't be a level. Weight in a distant band can pull a mark far out, and the centre too.", "The shares of the highest filled and the lowest empty state are means over any states that are degenerate with them. Those within 0.3 eV can differ, since a flatter band nearby can outweigh that state.", "The rest of the states lies in shells that aren't named, such as most elements' outer s, or in no orbital, as between the atoms. Most metals' empty p shells aren't projected on, so their neighbours' counts and shares take in part of that weight.", "These states are calculated without spin–orbit coupling, which would split Se 4p.", "The remaining notes are on the crystal's structure and ground state.", "r²SCAN+rVV10 puts Cu's and Ag's filled d levels too high, so such a compound's gap is typically 0.6 to 1.1 eV too narrow, and can close."], "structure": {"cell": {"a": 7.365, "b": 17.602, "c": 5.773, "beta": 117.87}, "sites": [["Ag", "4e", 0, 0.1703, 0.25], ["P", "4e", 0, 0.6317, 0.25], ["Se", "8f", 0.1766, 0.2889, 0.1037], ["Se", "8f", 0.2039, 0.4288, 0.6475]], "relaxed_in": "r²SCAN+rVV10", "starting_structure": "a calculated one from the Alexandria database"}, "values": {"filled_shells": {"Ag 4d": {"electrons_per_atom": 9.8, "centre_eV": -3.76, "lower_mark_eV": -4.7, "upper_mark_eV": -2.3}, "P 3p": {"electrons_per_atom": 3.0, "centre_eV": null, "lower_mark_eV": null, "upper_mark_eV": -3.5}, "Se 4p": {"electrons_per_atom": 4.3, "centre_eV": -3.35, "lower_mark_eV": -7.1, "upper_mark_eV": -1.0}}, "shares_within_0.3_eV_of_the_valence_band_top_percent": {"Se 4p": 77, "Ag 4d": 18, "P 3p": 1, "the rest": 4}, "shares_within_0.3_eV_of_the_conduction_band_bottom_percent": {"Se 4p": 74, "P 3p": 9, "Ag 4d": 1, "the rest": 16}, "shares_of_the_highest_filled_state_percent": {"Se 4p": 79, "Ag 4d": 17, "P 3p": 1, "the rest": 2}, "shares_of_the_lowest_empty_state_percent": {"Se 4p": 76, "P 3p": 7, "Ag 4d": 1, "the rest": 16}}, "ground_state": {"method": "r²SCAN+rVV10", "program": "our DFT code", "energy_above_hull_meV_per_atom": 99, "magnetic_order": "none"}, "notes_on_the_results": {"notes": ["Part of P 3p lies far down, among the s bands, which pull its lower mark down to −13.9 eV, and can pull its centre too, which comes out at −7.19 eV, so neither is given as a value."]}, "run_times": {"this_property": ["Our DFT code, r²SCAN+rVV10 single point with density of states (12 atoms, 6×6×6 k-mesh, 11×11×11 k-mesh for the density of states): 65 s on 16 vCPUs (AMD EPYC)."]}}